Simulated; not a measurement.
{"series": "In adatoms on Ge(100), with different endings", "what_changes": "the surface's ending", "about": "These values are gathered from the members' own records, and the series may have further members that aren't given here. A pair of members is compared in the methods that have both. The methods disagree on it if two put it in opposite orders, each by more than any stated margin, and it's otherwise too close to tell if one is within that margin. Signs are counted likewise. A percentage is null where the mean size is within the margin. Agreement between methods doesn't show that they're right.", "quantities": [{"quantity": "barrier for hopping, in the easiest direction, in eV", "methods_and_checks": ["Plane-wave PAW in the DFT code. Sites and paths were searched on a learned potential that was corrected to each member's first method, and were converged in every semilocal one, while any hybrid's values are single points. A barrier for hopping is the highest saddle on the lowest route that was found from the adatom's lowest site to a copy of it, less that site's energy. On flat faces, mostly of metals, r²SCAN+rVV10's barriers have a median error of 26% against 87 measurements, which misses our mark of 20%. Only 9 of them weren't on metals."], "members": [{"member": "Ge(100)-(2×1), with one H on each dimer atom", "note": "Its own record lists a doubt. The search's lowest site opens no bond of the surface's caps. A separate start, with the atom inside one of the surface's bonds to H, ended with one Ge–H bond open, 0.36 eV higher in r²SCAN+rVV10. That is only a local minimum, and other such structures, which can be far lower, weren't sought.", "r²SCAN+rVV10": 0.194, "rev-vdW-DF2": 0.211, "PBEsol": 0.154, "HSE06": 0.208}, {"member": "bare Ge(100), with buckled dimers (p(2×2))", "note": "Its own record lists a doubt.", "r²SCAN+rVV10": 0.191, "rev-vdW-DF2": 0.255, "PBEsol": 0.165, "HSE06": 0.172}], "agreement": {"margin": 0.02, "all methods": {"on_each_member's_sign": {"agree": 2, "disagree": 0}, "on_each_pair's_order": {"agree": 0, "disagree": 1}}, "rev-vdW-DF2 against r²SCAN+rVV10": {"on_each_member's_sign": {"agree": 2, "disagree": 0}, "on_each_pair's_order": {"agree": 0, "disagree": 0, "too_close_to_tell": 1}, "mean_difference": 0.0405, "mean_absolute_difference_as_percent_of_the_mean_size": 21.0, "mean_absolute_difference_in_changes_between_members_as_percent_of_their_mean_size": null}, "PBEsol against r²SCAN+rVV10": {"on_each_member's_sign": {"agree": 2, "disagree": 0}, "on_each_pair's_order": {"agree": 0, "disagree": 0, "too_close_to_tell": 1}, "mean_difference": -0.033, "mean_absolute_difference_as_percent_of_the_mean_size": 17.1, "mean_absolute_difference_in_changes_between_members_as_percent_of_their_mean_size": null}, "HSE06 against r²SCAN+rVV10": {"on_each_member's_sign": {"agree": 2, "disagree": 0}, "on_each_pair's_order": {"agree": 0, "disagree": 0, "too_close_to_tell": 1}, "mean_difference": -0.0025, "mean_absolute_difference_as_percent_of_the_mean_size": 8.6, "mean_absolute_difference_in_changes_between_members_as_percent_of_their_mean_size": null}}}, {"quantity": "barrier for hopping, in any other direction, in eV", "methods_and_checks": ["Plane-wave PAW in the DFT code. Sites and paths were searched on a learned potential that was corrected to each member's first method, and were converged in every semilocal one, while any hybrid's values are single points. A barrier for hopping is the highest saddle on the lowest route that was found from the adatom's lowest site to a copy of it, less that site's energy. On flat faces, mostly of metals, r²SCAN+rVV10's barriers have a median error of 26% against 87 measurements, which misses our mark of 20%. Only 9 of them weren't on metals."], "members": [{"member": "Ge(100)-(2×1), with one H on each dimer atom", "note": "Its own record lists a doubt. The search's lowest site opens no bond of the surface's caps. A separate start, with the atom inside one of the surface's bonds to H, ended with one Ge–H bond open, 0.36 eV higher in r²SCAN+rVV10. That is only a local minimum, and other such structures, which can be far lower, weren't sought.", "r²SCAN+rVV10": 0.333, "rev-vdW-DF2": 0.38, "PBEsol": 0.411, "HSE06": 0.215}, {"member": "bare Ge(100), with buckled dimers (p(2×2))", "note": "Its own record lists a doubt.", "r²SCAN+rVV10": 0.241, "rev-vdW-DF2": 0.344, "PBEsol": 0.24, "HSE06": 0.248}], "agreement": {"margin": 0.02, "all methods": {"on_each_member's_sign": {"agree": 2, "disagree": 0}, "on_each_pair's_order": {"agree": 0, "disagree": 1}}, "rev-vdW-DF2 against r²SCAN+rVV10": {"on_each_member's_sign": {"agree": 2, "disagree": 0}, "on_each_pair's_order": {"agree": 1, "disagree": 0}, "mean_difference": 0.075, "mean_absolute_difference_as_percent_of_the_mean_size": 26.1, "mean_absolute_difference_in_changes_between_members_as_percent_of_their_mean_size": 60.9}, "PBEsol against r²SCAN+rVV10": {"on_each_member's_sign": {"agree": 2, "disagree": 0}, "on_each_pair's_order": {"agree": 1, "disagree": 0}, "mean_difference": 0.0385, "mean_absolute_difference_as_percent_of_the_mean_size": 13.8, "mean_absolute_difference_in_changes_between_members_as_percent_of_their_mean_size": 85.9}, "HSE06 against r²SCAN+rVV10": {"on_each_member's_sign": {"agree": 2, "disagree": 0}, "on_each_pair's_order": {"agree": 0, "disagree": 1}, "mean_difference": -0.0555, "mean_absolute_difference_as_percent_of_the_mean_size": 21.8, "mean_absolute_difference_in_changes_between_members_as_percent_of_their_mean_size": 135.9}}}, {"quantity": "adsorption energy, in eV", "methods_and_checks": ["Plane-wave PAW in the DFT code. Sites and paths were searched on a learned potential that was corrected to each member's first method, and were converged in every semilocal one, while any hybrid's values are single points. An adsorption energy is from the clean slab and the free atom, and is negative where the atom binds. Against 26 measured adsorption energies of metal atoms, nearly all on metals, r²SCAN+rVV10's median error is 26% (0.53 eV; always guessing the measured median gives 15%), and it binds too strongly in 21. That misses our mark of 10%."], "members": [{"member": "Ge(100)-(2×1), with one H on each dimer atom", "note": "Its own record lists a doubt. The search's lowest site opens no bond of the surface's caps. A separate start, with the atom inside one of the surface's bonds to H, ended with one Ge–H bond open, 0.36 eV higher in r²SCAN+rVV10. That is only a local minimum, and other such structures, which can be far lower, weren't sought.", "r²SCAN+rVV10": -1.142, "rev-vdW-DF2": -1.314, "PBEsol": -1.477, "HSE06+D3(BJ)": -1.195}, {"member": "bare Ge(100), with buckled dimers (p(2×2))", "note": "Its own record lists a doubt.", "r²SCAN+rVV10": -2.516, "rev-vdW-DF2": -2.444, "PBEsol": -2.581, "HSE06+D3(BJ)": -2.41}], "agreement": {"margin": 0.02, "all methods": {"on_each_member's_sign": {"agree": 2, "disagree": 0}, "on_each_pair's_order": {"agree": 1, "disagree": 0}}, "rev-vdW-DF2 against r²SCAN+rVV10": {"on_each_member's_sign": {"agree": 2, "disagree": 0}, "on_each_pair's_order": {"agree": 1, "disagree": 0}, "mean_difference": -0.05, "mean_absolute_difference_as_percent_of_the_mean_size": 6.7, "mean_absolute_difference_in_changes_between_members_as_percent_of_their_mean_size": 17.8}, "PBEsol against r²SCAN+rVV10": {"on_each_member's_sign": {"agree": 2, "disagree": 0}, "on_each_pair's_order": {"agree": 1, "disagree": 0}, "mean_difference": -0.2, "mean_absolute_difference_as_percent_of_the_mean_size": 10.9, "mean_absolute_difference_in_changes_between_members_as_percent_of_their_mean_size": 19.7}, "HSE06+D3(BJ) against r²SCAN+rVV10": {"on_each_member's_sign": {"agree": 2, "disagree": 0}, "on_each_pair's_order": {"agree": 1, "disagree": 0}, "mean_difference": 0.0265, "mean_absolute_difference_as_percent_of_the_mean_size": 4.3, "mean_absolute_difference_in_changes_between_members_as_percent_of_their_mean_size": 11.6}}}]}